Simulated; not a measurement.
{"formula": "BeCdSn2As4", "space_group": "I-4", "property": "orbital make-up of the electronic states", "method": {"name": "r²SCAN+rVV10, with Löwdin's projections of the states", "program": "our DFT code", "known_error": "In our tests on 61 crystals, our DFT code and VASP agreed within 0.05 eV on a centre and 1 point on a share nine times in ten, but another choice of orbitals often changes a share by 10 to 60% of itself, and typically moves a centre by 0.1 eV, or by 0.3 for an early metal's d and 0.7 for a metal's p."}, "notes": ["Our DFT code projects the states on free atoms' orbitals, made orthogonal by Löwdin's method, and our own script averages over energy, so counts and shares are approximate.", "A shell's centre is the mean energy of the middle 80% of its filled states, over all its element's atoms, and its marks are the means around their 10% and 90% points. Its count includes its share of the bonds, so a formally empty shell has one too.", "In our tests against measurement (in arXiv:1505.05245 and arXiv:2007.11150), r²SCAN put the d states of Zn and Cd 1.6 to 3.2 eV too high.", "Energies are from the valence-band top, and states are counted down to −17 eV. A shell may have gaps between its marks, so its centre is a mean and needn't be a level. Weight in a distant band can pull a mark far out, and the centre too.", "The shares of the highest filled and the lowest empty state are means over any states that are degenerate with them. Those within 0.3 eV can differ, since a flatter band nearby can outweigh that state.", "The rest of the states lies in shells that aren't named, such as most elements' outer s, or in no orbital, as between the atoms. Most metals' empty p shells aren't projected on, so their neighbours' counts and shares take in part of that weight.", "These states are calculated without spin–orbit coupling, which would split Sn 5p.", "The remaining notes are on the crystal's structure and ground state.", "With spin–orbit coupling a gap in r²SCAN+rVV10 is usually too narrow, so it needn't be nearer the real one than the gap without."], "caution": "The crystal's structure or ground state is in some doubt; see the notes after the results.", "values": {"filled_shells": {"Cd 4d": {"electrons_per_atom": 10.0, "centre_eV": -8.53, "lower_mark_eV": -8.8, "upper_mark_eV": -8.3}, "Sn 5s": {"electrons_per_atom": 1.3, "centre_eV": -7.99, "lower_mark_eV": -12.2, "upper_mark_eV": -5.2}, "Sn 5p": {"electrons_per_atom": 2.2, "centre_eV": null, "lower_mark_eV": null, "upper_mark_eV": -1.7}, "As 4s": {"electrons_per_atom": 1.6, "centre_eV": -10.98, "lower_mark_eV": -12.3, "upper_mark_eV": -5.9}, "As 4p": {"electrons_per_atom": 3.8, "centre_eV": -2.84, "lower_mark_eV": -6.3, "upper_mark_eV": -0.9}}, "shares_within_0.3_eV_of_the_valence_band_top_percent": {"As 4p": 86, "Sn 5p": 5, "Cd 4d": 2, "As 4s": 1, "the rest": 6}, "shares_within_0.3_eV_of_the_conduction_band_bottom_percent": {"As 4p": 34, "Sn 5s": 26, "As 4s": 16, "Sn 5p": 7, "the rest": 16}, "shares_of_the_highest_filled_state_percent": {"As 4p": 89, "Sn 5p": 3, "Cd 4d": 2, "As 4s": 1, "the rest": 5}, "shares_of_the_lowest_empty_state_percent": {"Sn 5s": 27, "As 4s": 27, "As 4p": 25, "the rest": 21}}, "structure": {"cell": {"a": 5.817, "c": 11.733}, "sites": [["Be", "2a", 0, 0, 0], ["Cd", "2c", 0, 0.5, 0.25], ["Sn", "2b", 0, 0, 0.5], ["Sn", "2d", 0, 0.5, 0.75], ["As", "8g", 0.2238, 0.2248, 0.8854]], "relaxed_in": "r²SCAN+rVV10", "starting_structure": "a calculated one from the Open Quantum Materials Database"}, "ground_state": {"method": "r²SCAN+rVV10", "program": "our DFT code", "energy_above_hull_meV_per_atom": 22, "magnetic_order": "none"}, "notes_on_the_results": {"notes": ["Part of Sn 5p lies far down, among the s bands, which pull its lower mark down to −11.3 eV, and can pull its centre too, which comes out at −4.27 eV, so neither is given as a value.", "The remaining notes are on the crystal's structure and ground state.", "In r²SCAN+rVV10, a gap as narrow as this crystal's is often half the real one, or less."]}, "run_times": {"this_property": ["Our DFT code, r²SCAN+rVV10 single point with density of states (8 atoms, 6×6×6 k-mesh, 11×11×11 k-mesh for the density of states): 24 s on 16 vCPUs (AMD EPYC)."]}}